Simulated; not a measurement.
{"formula": "Sc5Zr", "space_group": "P-62m", "property": "plasma frequency and Fermi velocity", "method": {"name": "r²SCAN", "program": "The DFT code and BoltzTraP2 26.3.1", "known_error": "In our tests on 28 metals, its plasma frequencies missed the measured ones by 13% in the median and were mostly too high, most of all in the magnets Fe and FeSn, at 1.7 and 2.6 times the measured."}, "notes": ["BoltzTraP2 interpolated the bands from 150 irreducible k-points. The sums over the Fermi surface are at 300 K, without spin–orbit coupling. The plasma frequency is Drude's, unscreened. All electrons are taken to have one mean free path λ, which isn't calculated. Correlations that make electrons heavier are left out.", "These are the figures of the magnetic order that is given, and can change much with that order.", "The remaining notes are on the crystal's structure and ground state.", "r²SCAN can give a metal moments that are too large, or that the real one lacks, and can choose the wrong order."], "caution": "The crystal's structure or ground state is in some doubt; see the notes after the results.", "values": {"plasma_frequency_eV": 2.12, "rms_fermi_velocity_1e5_m_per_s": 2.11, "resistivity_times_mean_free_path_1e-16_ohm_m2": 24.8, "lowest_plasma_frequency_eV": 1.78, "highest_plasma_frequency_eV": 2.68, "resistivity_times_mean_free_path_along_best_axis_1e-16_ohm_m2": 15.2, "resistivity_times_mean_free_path_along_worst_axis_1e-16_ohm_m2": 36.3, "spin_polarisation_of_current_percent": -13}, "structure": {"cell": {"a": 5.707, "c": 5.208}, "sites": [["Sc", "2c", "1/3", "2/3", 0], ["Sc", "3g", 0.3262, 0, 0.5], ["Zr", "1a", 0, 0, 0]], "relaxed_in": "r²SCAN", "starting_structure": "a calculated one from the Alexandria database"}, "ground_state": {"method": "r²SCAN", "program": "dft", "energy_above_hull_meV_per_atom": 20, "magnetic_order": "ferrimagnetic", "kind_of_order_is_decided_in_this_method": false}, "notes_on_the_results": {"notes": ["The plasma frequency is 1.78 eV in the ab plane and 2.68 along c, with a root mean square of 2.12.", "The resistivity times λ is 36.3 × 10⁻¹⁶ Ω m² in the ab plane and 15.2 along c, with a harmonic mean of 24.8.", "The mean plasma frequency is 1.40 eV for the majority spin and 1.60 eV for the minority spin, which add in squares. In these sums the two spins have 0.40 and 0.54 states per eV and atom, with root-mean-square velocities of 2.13 and 2.10 × 10⁵ m/s. With one relaxation time, the current's spin polarisation is 13%, in favour of the minority spin.", "The remaining notes are on the crystal's structure and ground state.", "Another structure of this formula, one from Alexandria in space group Cm, lies 11 meV per atom below the crystal.", "The magnetic order is undecided, since the lowest states are too close to rank with confidence."]}, "run_times": {"this_property": ["r²SCAN single point with band energies, 5 runs (12 atoms, 405 k-points, spin-polarised): from 43 s (bands at 30 k-points) to 1.9 min (bands at 320 k-points) on 16 vCPUs (AMD EPYC), summing to 6.5 min.", "BoltzTraP2, band interpolation and Boltzmann transport, 3 runs (12 atoms): from 4 s (20 bands, 30 irreducible k-points) to 5 s (21 bands, 150 irreducible k-points) on 4 vCPUs (Intel Xeon), summing to 14 s.", "Together these used 1.7 vCPU-hours."]}}